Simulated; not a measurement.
{"formula": "CsSrCrCl6", "space_group": "P312", "property": "orbital make-up of the electronic states", "method": {"name": "r²SCAN+U+rVV10 (U = 1 eV on Cr), with Löwdin's projections of the states", "program": "our DFT code", "known_error": "In our tests on eleven compounds of Cr to Ni, VASP's U, which acts on other orbitals than our DFT code's, gave the d states 1 to 9 points more of the valence edge, in one made the lowest empty state another band's, and moved the d states' centre up by up to 0.4 eV and the anion's p down by up to 0.6 in the five where those were compared, while another choice of orbitals often changes a share by 10 to 60% of itself."}, "notes": ["Our DFT code projects the states on free atoms' orbitals, made orthogonal by Löwdin's method, and our own script averages over energy, so counts and shares are approximate.", "A shell's centre is the mean energy of the middle 80% of its filled states, over all its element's atoms, and its marks are the means around their 10% and 90% points. Its count includes its share of the bonds, so a formally empty shell has one too.", "Energies are from the valence-band top, and states are counted down to −17 eV. A shell may have gaps between its marks, so its centre is a mean and needn't be a level. Weight in a distant band can pull a mark far out, and the centre too.", "The U lowers the filled states of the shell that it acts on and raises the empty ones, so these figures depend on its size.", "The shares of the highest filled and the lowest empty state are means over any states that are degenerate with them. Those within 0.3 eV can differ, since a flatter band nearby can outweigh that state.", "The rest of the states lies in shells that aren't named, such as most elements' outer s, or in no orbital, as between the atoms. Most metals' empty p shells aren't projected on, so their neighbours' counts and shares take in part of that weight.", "The empty d shell of Sr is projected on for the shares, and not for the counts.", "The empty d shell of Cs isn't projected on, so the other atoms' shares take in part of that weight.", "The d shell of Sr is wide enough to take in part of the neighbours' states, so its weight in the filled states can be too high.", "These states are calculated without spin–orbit coupling, which would split Cs 5p.", "The remaining notes are on the crystal's structure and ground state.", "In our tests on five chlorides and bromides, the gap in r²SCAN with a U was up to 1.5 eV too narrow.", "r²SCAN+U+rVV10 can choose the wrong magnetic order, or give one to a crystal that really has none."], "caution": "The crystal's structure or ground state is in some doubt; see the notes after the results.", "structure": {"cell": {"a": 6.931, "c": 7.342}, "sites": [["Cs", "1a", 0, 0, 0], ["Sr", "1d", "1/3", "2/3", 0.5], ["Cr", "1f", "2/3", "1/3", 0.5], ["Cl", "6l", 0.3934, 0.0542, 0.6904]], "relaxed_in": "r²SCAN+U+rVV10 (U = 1 eV on Cr)", "starting_structure": "a calculated one from the Alexandria database"}, "values": {"filled_shells": {"Cs 5p": {"electrons_per_atom": 6.0, "centre_eV": -5.99, "lower_mark_eV": -6.0, "upper_mark_eV": -5.7}, "Cr 3d": {"electrons_per_atom": 4.4, "centre_eV": -1.72, "lower_mark_eV": -3.9, "upper_mark_eV": -0.1}, "Cl 3p": {"electrons_per_atom": 5.6, "centre_eV": -1.3, "lower_mark_eV": -2.6, "upper_mark_eV": -0.3}}, "shares_within_0.3_eV_of_the_valence_band_top_percent": {"Cl 3p": 75, "Cr 3d": 23, "Sr 4d": 1, "the rest": 2}, "shares_within_0.3_eV_of_the_conduction_band_bottom_percent": {"Cr 3d": 61, "Cl 3p": 32, "Sr 4d": 1, "the rest": 7}, "shares_of_the_highest_filled_state_percent": {"Cl 3p": 64, "Cr 3d": 34, "the rest": 2}, "shares_of_the_lowest_empty_state_percent": {"Cr 3d": 62, "Cl 3p": 30, "Sr 4d": 2, "the rest": 7}, "other_spins_edge_below_the_valence_band_top_eV": 0.19, "other_spins_edge_above_the_conduction_band_bottom_eV": 1.35, "top_and_bottom_have_opposite_spins": false}, "ground_state": {"method": "r²SCAN+U+rVV10", "program": "our DFT code", "energy_above_hull_meV_per_atom": 92, "magnetic_order": "ferromagnetic", "kind_of_order_is_decided_in_this_method": false}, "notes_on_the_results": {"notes": ["The highest energy at which Cs 5p holds most of the states is −5.92 eV, and the next band begins 2.50 eV above that.", "The remaining notes are on the crystal's structure and ground state.", "The magnetic order is undecided, since the lowest states are too close to rank with confidence.", "The gap depends on the order: in r²SCAN+U+rVV10 and on the same k-points, another state, with opposed spins and no net moment, has a gap that is 0.05 eV wider."]}, "run_times": {"this_property": ["Our DFT code, r²SCAN+U+rVV10 single point with density of states, 2 runs (9 atoms, 4×4×4 k-mesh, 648-point k-mesh for the density of states, spin-polarised): 63 to 68 s each on 16 vCPUs (Intel Xeon).", "Of these, the runs added for the analysis of the shells (methods run: r²SCAN+U+rVV10) used 17 vCPU-minutes.", "Of these, the runs added for the analysis of the band edges (methods run: r²SCAN+U+rVV10) used 18 vCPU-minutes.", "A calculation may also rest on runs that weren't added for it."]}}